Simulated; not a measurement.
{"material": "amorphous Ta₇₁N₂₉", "nominal_atomic_percent": {"N": 29.0, "Ta": 71.0}, "how_its_cells_were_made": "The learned potential PET-MAD-S 1.6 cooled 6 melts of about 100 atoms (starting temperature 4400 to 4500 K) at 98 to 880 K/ps, with its pressure corrected to DFT's, to 45% of their starting temperature, and then to 300 K in a few ps. VASP, in r²SCAN at one k-point, without spin, then relaxed each glass's atoms and volume at 0 K. Springs keep nitrogen atoms from pairing while a cell is hot, so a real melt might lose that nitrogen as gas. So fast a quench leaves more disorder than a real glass has, and the composition may really crystallise or unmix.", "cell": "Number 3 of 6. One cell's values scatter about the glass's.", "atoms_in_the_cell": {"N": 29, "Ta": 71}, "structure": {"method": "A learned potential's quench, relaxed in r²SCAN by VASP.", "cubic_cell_side_angstrom": 11.399, "positions_angstrom": {"N": [[0.98, 5.25, 7.65], [4.7, 0.25, 2.94], [3.68, 6.91, 11.13], [7.26, 11.32, 3.73], [10.93, 6.92, 11.1], [6.58, 9.57, 11.32], [4.55, 3.29, 6.8], [8.48, 4.28, 6.4], [5.69, 6.94, 5.25], [8.22, 8.3, 3.43], [1.66, 8.76, 2.45], [1.71, 3.37, 10.94], [4.19, 5.31, 8.74], [2.27, 0.34, 11.01], [7.52, 1.46, 7.48], [4.45, 7.7, 2.28], [6.54, 0.81, 11.27], [2.77, 1.65, 5.06], [10.28, 1.36, 1.22], [0.28, 9.39, 11.13], [4.13, 0.15, 8.57], [9.6, 5.8, 4.62], [10.12, 10.2, 4.45], [2.91, 6.83, 5.8], [9.96, 4.37, 8.5], [1.97, 9.23, 6.32], [0.94, 2.43, 2.69], [8.92, 7.12, 9.28], [2.64, 7.94, 8.61]], "Ta": [[8.18, 1.66, 0.78], [10.5, 5.09, 6.44], [9.12, 0.56, 3.14], [8.83, 3.53, 4.37], [11.31, 5.57, 3.53], [7.2, 1.85, 9.4], [1.59, 8.06, 4.41], [3.85, 6.38, 3.85], [2.76, 10.03, 8.11], [8.08, 5.49, 8.2], [9.09, 11.0, 7.9], [10.15, 1.31, 10.14], [7.41, 4.07, 1.52], [1.56, 7.83, 10.37], [2.09, 11.1, 5.34], [10.39, 3.3, 2.01], [6.15, 8.09, 3.56], [8.52, 6.2, 2.77], [9.29, 7.98, 7.29], [0.73, 1.24, 7.56], [7.12, 8.14, 9.83], [6.12, 11.11, 7.57], [5.29, 10.99, 10.16], [1.03, 1.79, 0.64], [6.03, 2.01, 3.34], [0.68, 2.67, 4.78], [4.72, 8.71, 0.38], [1.95, 10.06, 0.77], [3.97, 0.57, 0.88], [8.27, 9.74, 5.2], [6.12, 4.67, 9.67], [6.39, 8.35, 7.06], [5.35, 2.76, 11.25], [10.04, 8.8, 10.01], [11.27, 9.73, 6.51], [10.39, 10.73, 0.84], [4.47, 7.34, 9.16], [8.78, 6.3, 11.36], [7.8, 6.21, 5.61], [6.13, 4.95, 3.87], [10.16, 7.97, 4.4], [9.09, 3.76, 10.35], [2.87, 3.9, 7.81], [1.8, 5.18, 5.57], [3.23, 4.79, 10.65], [2.52, 6.99, 1.5], [0.74, 10.96, 9.7], [8.12, 10.76, 10.56], [8.11, 8.64, 1.3], [10.88, 6.13, 9.18], [2.73, 1.38, 3.01], [3.98, 8.58, 5.87], [3.92, 1.27, 6.82], [6.47, 10.86, 1.79], [4.96, 5.61, 6.71], [0.43, 5.07, 0.27], [6.55, 3.39, 6.34], [10.39, 0.69, 5.52], [2.94, 1.68, 9.58], [11.19, 7.89, 1.51], [5.49, 10.69, 4.76], [4.34, 3.76, 2.01], [0.48, 3.52, 9.19], [1.91, 4.3, 2.59], [0.37, 10.31, 3.3], [5.78, 6.25, 0.95], [9.42, 2.56, 7.48], [3.81, 3.46, 4.83], [3.67, 9.69, 2.97], [7.6, 1.04, 5.51], [1.13, 7.41, 7.34]]}}, "density": {"method": "The volume that VASP's r²SCAN gave after the learned potential's quench.", "known_error": "Against 31 measured amorphous metals it was 3% high on average, and its root-mean-square error in a change was 9%.", "g_per_cm3": 14.9}, "resistivity": {"method": "Calculated by the Kubo–Greenwood formula, in r²SCAN without spin, by our plane-wave PAW DFT code, at 500 eV on a shifted 3×3×3 mesh. The formula's delta function is broadened to a half-width of 0.1 eV at 1/e of its height. The conductivity is averaged over the axes. The structure is VASP's relaxed one, with no thermal motion, so the temperature enters only by the Fermi function. Spin–orbit coupling, localisation beyond the cell, and a real sample's impurities, voids and surfaces are left out.", "known_error": "It narrowly missed our bar on 93 measured amorphous metals with under 40% of Mn, Fe and Co. It was about 10% low on average, and the root-mean-square error of the logarithm was 26% (32% among films), against 53% for one constant. By a split made afterwards, the 71 that are based on transition metals give 21% against 28%, with 83% of clearly different pairs in the right order, where our bar is 85%. All ten that measure over 300 µΩ cm came out at 0.4 to 0.7 of that. Only one of the 93 held nitrogen, and none was a boride or phosphide of an early transition metal.", "cautions": ["Some of these results are doubtful; see the notes after them."], "at_300_k_microohm_cm": 227.0, "at_other_broadenings_microohm_cm": {"0.05 eV": 249.0, "0.2 eV": 212.0, "0.4 eV": 193.0}, "notes_on_the_results": {"cautions": ["In this cell, the program found no broadening at which the conductivity is level at 300 K.", "The ten checked alloys that were calculated at over 200 µΩ cm came out at 0.5 to 1.4 of their measured values, and mostly too low."]}}, "density_of_states": {"method": "Our sums over the same levels, in r²SCAN without spin, by our plane-wave PAW DFT code, each broadened by exp(−x²/s²) with s = 0.15 eV, and counting both spins.", "known_error": "It wasn't checked against measurements. A measured Sommerfeld coefficient is larger than the bare one, by the electrons' coupling to vibrations and spins.", "at_the_fermi_level_per_ev_and_atom": 0.47}, "run_times": ["r²SCAN ground state and Kubo–Greenwood sums in our DFT code (100 atoms): 259 s on 16 vCPUs (AMD EPYC)."]}